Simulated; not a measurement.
{"film": "TiSi", "face": "TiSi(210)", "precursor": "TiCpCl3", "co_reactants": ["SiH2I2"], "abbreviations": {"CpH": "cyclopentadiene, C5H6", "Cp": "cyclopentadienyl, C5H5"}, "about": "A calculated cycle of thermal atomic layer deposition (ALD), in growth on one face of the film itself, so it says nothing of nucleation on another material. Its values are calculated, and use a measurement only where they say so. The precursor and the process may never have been tried, and volatility wasn't calculated. * marks an adsorbed species, (g) a gas and (s) a solid. Formulas show which atoms are joined, and no multiple bonds.", "caveat": "In rev-vdW-DF2's tests of this slab with Cl, CO and an adatom, a finer k-mesh than the energies' moved an energy of adsorption by up to 0.005 eV (0.3%), a wider cell (where the site was the same) by 0.006 eV (0.4%), and more held layers by 0.03 eV (1.6%), where the percentages are of those energies' mean size.", "series": ["Thermal ALD on TiSi(210) with SiH2I2, in which the metal's precursor changes", "Thermal ALD on TiSi(210) from TiCpCl3, in which the co-reactant changes", "Thermal ALD from TiCpCl3 and SiH2I2, in which the film or its face changes"], "conditions": "TiCpCl3 at 10 Pa for 2 s, then SiH2I2 at 100 Pa for 10 s, each followed by 5 s in vacuum.", "method": {"slab": "The slab was cut from the crystal at rev-vdW-DF2's lattice (a = 6.520, b = 3.632, c = 4.994 Å), and is 8.2 Å thick, with its lowest 56% of atoms held and Si outermost. In rev-vdW-DF2 it had the lowest surface energy of 38 endings of 9 low-index faces that aren't polar, each in its smallest cell, at chemical potentials midway between those of the film's equilibria with its two neighbouring solids.", "dft": "Plane-wave PAW DFT in our DFT code. Each adsorbed fragment and each step was calculated alone on a slab about 11 to 14 Å wide. Learned potentials proposed poses and paths, and rev-vdW-DF2 gave the structures and the adsorbates' harmonic vibrations. r²SCAN+rVV10, optB88-vdW and RPBE are single points on those. optB88-vdW is close kin to rev-vdW-DF2, so their agreement shows little. RPBE has no dispersion, and can leave a molecule unbound on those structures, which acts as a false barrier to its landing, so its kinetics means little for bulky precursors.", "network": "The steps were listed by rule: the loss of each ligand, the scissions of small fragments, chosen transfers of H and of ligands, and the ways to volatile products. A step outside that list may be faster. A metal complex or silane that any of our cycles doses is taken only in the pose in which it lands, even where a step makes it on the face. Some have a form that is lower by 0.2 to about 2 eV, so such a step can be far too slow. A larger ligand breaks down only by the one or two routes that a rough search with the learned potential PET-MAD found easiest, and takes H in one order. That choice matters: for one Ru precursor, adding other cycles' carbon fragments cut the growth 7 to 600 times, and the precursor's own deposition thousands of times.", "rates": "Harmonic transition-state theory, on the adsorbates' own modes less a saddle's lowest, with those under 50 cm⁻¹ raised to that, and ideal gases with their full entropy. There's no tunnelling, and equivalent paths count once. Diffusion and a molecule's landing in its adsorbed state are assumed to have no barrier. An atom joins or leaves a solid, with no barrier, as a bare adatom. On a flat face a lone one usually lies well above the solid, so the last ligand may leave more easily at a real step or island. A metal atom can also do so with one of the face's O, as at a kink, and in a further run with one halogen. Either can give etching, which may or may not be real. Where DFT's layers of a compound film's own elements, or of Al or Zn, gather into islands, atoms also pass straight between those and the solids, which can speed etching as well as growth, though a step's values are a lone adatom's. Other atoms first have to leave theirs.", "simulation": "Our own mean-field rate equations, with 15 sites a nm² and nothing fitted to measurements, ran from the clean face for up to 100 cycles. Residues can go on building up for thousands, so even a growth that isn't marked as still changing may later fall, or stop. By-products never return, one with a metal, Si or B but no C or H leaves no faster than its vapour pressure in that functional allows (where it isn't also a reactant, and the calculated solids and 100 Pa of O2 can make it up; RPBE's is often many powers of ten above the others', and can give false etching), and the face keeps its structure. In a cycle, residues stay on top and block the face, and a solid that their chemical potentials favour is only noted. The precursor was also run by itself, on the steps that all its cycles on this face share, and once more with its metal's carbides, nitrides, oxides and phosphides free to grow and one atomic layer of the film within reach. Any carbon of its own can also become graphite, with no barrier, in a third such run, and in no other. In those three its own O, and its N except on a nitride, are crowded as its other fragments are. No other solid has a surface of its own, so the model can miss the growth of an oxide that ends a real window. The cycles ended sooner only where they repeated exactly, or were very slow to integrate. Any others are marked as still changing if their deposit varied by over 5% plus 0.005 atoms a nm² in the last 30, unless they swing. A swing's mean can depend on the time steps. The metal and each calculated compound of the film's two elements can grow, with no barrier to nucleation or to mixing, though a bare metal atom reaches a compound only through its pure solid, and one atomic layer of the earlier film can react in each cycle, or in the whole of a reactant's run by itself. Many windows rest on that depth. Si or B that nothing takes up stays adsorbed, so its dose limits itself by assumption. Bare foreign adatoms that are under 1e-20 a site name no solid, unless the face also holds islands of them, or bare carbon chains. A gas whose solids weren't calculated is assumed to have another halide's vapour pressure: TiI3 takes TiBr3's and TiI4 takes TiBr4's. In rev-vdW-DF2 at 300 °C, 37 pairs of one metal's like chlorides, bromides and iodides, of which at least one was under 100 Pa, differed by a mean 0.8 powers of ten (6% of the free energy of vaporisation), and Mo's and Rh's fluorides by up to 4.", "crowding": "A fragment's binding weakens as in DFT's layers of it, or of one with the same two or more atoms other than H, and steeply beyond the densest, which a small cell can make too sharp for a large ligand. Any other, and NH3, is raised by the layer's spreading pressure times its van der Waals footprint, and if it's volatile by at most its binding. Any attraction in DFT's layers is left out, unless single atoms gather into islands. A gas with a calculated vapour pressure counts as volatile above 1e-4 Pa, a sharp switch that can itself start or stop the growth. Only this cycle's own layers lend their curves, so another cycle on this face may crowd the same fragment differently. A molecule that may lie on top of the layer takes almost no room, so one that evaporates slowly can pile up past a layer. A metal complex's saddle is raised as its reactants are, and any other by the mean of its two sides. There are no hydrogen bonds between unlike species, so NH3 and H2O are hindered too much. In 5678 of our rev-vdW-DF2 calculations of a fragment or a saddle in a layer of another, made after this rule was chosen, the mean rise was 0.52 eV, and 0.80 eV by this rule, whose mean error was 0.50 eV (77% of the rises' mean size). 40% of those layers were of O, CO, Cl or F, and 75% on pure metals. A full layer can jam, since a step's products need their whole size in it, which can give a false lack of growth. Growth can be very sensitive to those sizes: making one residue 7% smaller cut one cycle's a hundredfold, and giving fragments that differ only in H their own sizes, in place of one, moved some onsets by over 200 K, in several functionals alike. The model also assumes that H crowds only H, that bare metal atoms crowd only each other, that a co-reactant's own O, N, halogen, Si, B, Al or Zn species crowd only each other (but for O beside a halide or oxide precursor), and that all the rest crowd each other. In DFT's layers those groups do crowd each other. The assumption stands in for a real layer's defects and for reactions on top of it, so the groups' amounts can add up to more than a real face holds. One further run has a single group. Where a layer was calculated in two cells, and its lone fragment binds more strongly in the wider one than in the narrower, that gain is left out, as is any smaller repulsion."}, "checks_against_measurements": ["This model missed our pass mark against published processes (70% of each outcome right, and temperatures within 50 K, better than guessing their median and 75% in order). So did an earlier version, whose cases guided its changes. It ran at its own doses, on flat faces, and is fitted to no case, but wasn't built blind to any. Growth counted, self-limited or not, at any temperature that the paper tried, unless one foreign solid stayed favoured. The figures are rev-vdW-DF2's. Its new cases are too few for a pass. Of 6 processes that grew the metal, it grew it in 3, but all of those are just old cases with one more dose. In 6 that grew an oxide or a nitride, it grew no metal, but nothing else either. For 7 precursors, its temperatures of decomposition were a mean 219 K from the published ones (42% of the absolute temperature; +162 K with its sign), or 120 K (23%; +40 K) if their carbon can become graphite, against 85 K for guessing their median. Many of the published ones are only upper bounds, and one is disputed. On the old cases, which are no test of the changes, it grew the metal in 19 of the 24 that did (RPBE in 4, and rev-vdW-DF2 in 2 if every adsorbate crowds every other), and wrongly in 3 of the 11 that didn't. It was off by 78 K (16%; +58 K) in 18 lowest reported temperatures of growth, against 47 K for guessing, and by 267 K (50%; +255 K) in 8 of decomposition, or 126 K (24%; +37 K) with graphite, against 86 K. Temperatures outside 50 to 650 °C count as those ends, and without graphite 9 of the 15 precursors didn't decompose below 650 °C. Most of the processes that grew the metal burn the ligands of Ru, Rh or Ir, and none confirms the model's growth from a chloride, or of a silicide or an aluminide.", "The model also missed our pass mark on published processes for Co, Cu, Ni, Pt, W and four nitrides, with no silicide or aluminide among them. They were listed beforehand, but the model was then changed after runs on closely related cycles, and a few weren't calculated. In rev-vdW-DF2 it grew the metal in 13 of 15 that did (7 if every adsorbate crowds every other, and 4 in RPBE), though two of those were only a Cu precursor's own decomposition. The count stayed at 13 until more of nitrogen's steps were added, which made it 14, but that came after these results had been seen, so the gain is no test. It grew the metal in just 2 of 12 more that had been set aside as poorer tests. It grew a conducting nitride in 2 of 10 that did, and only from 450 °C. Of 28 that gave an oxide, another nitride or nothing, it wrongly grew the conductor in 11 (4 with that crowding), and nothing in 14. With O₂ or O₃ as the only co-reactant, all 12 processes of Co, Cu, Ni and W really gave oxides, but it gave the metal in 7. It was off by a mean 122 K (23% of the absolute temperature; +89 K with its sign) in 11 lowest reported temperatures of growth, most of all on the nitrides, against 79 K for guessing their median. In 11 temperatures of decomposition, many only bounds and none on Cu or Ni, it was off by 264 K (51%; +264 K), or 135 K (26%; +84 K) with graphite, against 66 K. Those figures count as 650 °C the 2 that didn't grow below that, and the 7 that didn't decompose (1 with graphite).", "Against the tabulated enthalpies of 26 whole reactions of 12 precursors (halides, carbonyls and RuO₄), for each molecule of precursor, the mean absolute error was 1.57 eV (47% of the mean size) in rev-vdW-DF2, 1.59 (47%) in r²SCAN+rVV10, 1.94 (57%) in optB88-vdW and 1.76 (52%) in RPBE. Every one was too far uphill in every method, so the methods' spread doesn't show this error. VASP repeated three of them in all but RPBE, and was a further 0.05 to 0.36 eV uphill (2% to 13% of the error). In rev-vdW-DF2, 93 differences between them of over 0.3 eV (5.1 on average) were 15% off, and 95% had the right sign. So rev-vdW-DF2 missed our pass mark (0.5 eV and 15%). For 3 that burn two precursors' ligands, the mean absolute error was 5.53 eV (8.9% of the mean size) in rev-vdW-DF2, 4.46 (7.1%) in r²SCAN+rVV10, 5.67 (9.1%) in optB88-vdW and 4.88 (7.8%) in RPBE. So rev-vdW-DF2 missed our pass mark (the same).", "Against 15 barriers of small molecules on Ru, Rh, Ir and NiAl, derived from measurements (three are those of functionals that match molecular beams, one of them RPBE), the mean absolute error was 0.41 eV (46% of the mean size) in rev-vdW-DF2, 0.50 (55%) in r²SCAN+rVV10, 0.35 (39%) in optB88-vdW and 0.16 (18%) in RPBE. On average rev-vdW-DF2 put the 7 from the gas 0.56 eV (77%) too low, the 5 splittings on the surface 0.29 eV (31%) too low and the 3 recombinations 0.28 eV (22%) too high. In rev-vdW-DF2, 29 differences between them of over 0.2 eV (0.87 on average) were 58% off, and 86% had the right sign. So rev-vdW-DF2 missed our pass mark (0.2 eV and 25%, with differences under 50% off and 85% right in sign). RPBE met it. Trends between faces are barely tested. No measured case had a halogen, a precursor or a large ligand, or was on Mo or a silicide.", "Against 9 binding energies of H, O and small molecules on Ru, Rh and Ir, derived from measurements, the mean absolute error was 0.33 eV (29% of the mean size) in rev-vdW-DF2, 0.49 (43%) in r²SCAN+rVV10, 0.33 (29%) in optB88-vdW and 0.29 (25%) in RPBE. In rev-vdW-DF2, all of them were too strong. RPBE's error is mostly that of NH₃ and two alkanes, which it binds too weakly or not at all. In rev-vdW-DF2, 7 differences between them of over 0.2 eV (0.61 on average) were 25% off, and 100% had the right sign. So rev-vdW-DF2 missed our pass mark (0.2 eV and 25%, with differences under 50% off and 85% right in sign). Trends between faces are barely tested. No measured case had a halogen, a precursor or a large ligand, or was on Mo or a compound."], "this_network": {"fragments": 101, "steps": {"with a saddle": 129, "with no saddle on their lowest proposed path": 8, "with an estimated top": 5, "dropped, since a fragment of theirs falls apart by itself": 3}, "layers": 15}, "how_steps_are_given": "Each functional's list is the reaction energy and the barrier (electronic, in eV), and log10 of the rate constant per second at 200, 300 and 400 °C. All are for the bare face, and count from reactants that lie apart, so crowding changes them. A rate is the constant times each reactant's coverage, and a landing's is for one site at its dose's pressure. The bonds and the prefactor are rev-vdW-DF2's, and the prefactor goes with the electronic barrier at 300 °C. The lists of fastest steps rank only scissions, chosen transfers and desorption, and not additions or most other reverse steps, which may be faster.", "cycle": {"simulation": "rev-vdW-DF2's at 575 °C", "outcome": "self-limited growth, off the film's composition, with solid C favoured", "its last cycle's balance for each Ti atom, to two figures, without traces but with side reactions, which an endless supply of gas can make huge": "1.1 TiCpCl3(g) + 150 SiH2I2(g) → TiSi2(s) + 0.1 TiCl4(g) + 2.3 SiI4(g) + 0.92 SiHI3(g) + 1.4 SiCl2(g) + 140 SiI2(g) + 1.2 SiH3I(g) + 2.8 C2H2(g) + 140 H2(g) + 0.54 I2(g) + 0.76 HI(g) + 0.68 I(g)", "route": "One closed route along that cycle's net flows, for one unit of TiSi2. Others run beside it, so its net reaction needn't be the balance.", "net": {"reaction": "TiCpCl3(g) + 7 SiH2I2(g) → TiSi2(s) + 7/2 SiI4(g) + 3/2 SiCl2(g) + 5/2 C2H2(g) + 7 H2(g)", "electronic energy, and free energy at 200, 300 and 400 °C with each gas at 1 bar, in eV": {"rev-vdW-DF2": [7.76, 3.71, 2.98, 2.23], "r²SCAN+rVV10": [8.98, 4.94, 4.21, 3.46], "optB88-vdW": [8.09, 4.04, 3.31, 2.56], "RPBE": [8.01, 3.97, 3.23, 2.49]}, "agreement": "The functionals agree on the sign at 300 °C, where they differ by up to 1.23 eV, or 36% of its mean size.", "by_other_methods": {"about": "Enthalpy at 298 K, partly from measurement. The gases and the solid's free atoms are in each method, in Gaussians, with rev-vdW-DF2's vibrations. The atoms condense by their elements' measured enthalpies of sublimation (CRC Handbook, 2000), and a compound forms from its elements in rev-vdW-DF2. It has no spin–orbit coupling, whose lowering of a heavy atom would put deposition further downhill. No rate or simulation uses it. Against the tabulated enthalpies of 12 reductions of gaseous halides and oxides by H₂, the mean absolute error was 0.46 eV (20% of the mean size) in ωB97M-V, 0.55 (23%) in ωB97M(2) and 0.35 (15%) in CCSD(T). So ωB97M-V missed our pass mark (0.5 eV and 15%). On the 26 reactions by which the slabs' methods were checked, the mean absolute error was 0.72 eV (21% of the mean size) in ωB97M-V, 0.85 (25%) in ωB97M(2) and 0.32 (9.4%) in CCSD(T). On the 3 that burn ligands, the mean absolute error was 1.68 eV (2.7% of the mean size) in ωB97M-V, 1.68 (2.7%) in ωB97M(2) and 0.32 (2.1%) in CCSD(T) (on the 1 that gave a value). No scored case had Rh or Ir.", "enthalpy_at_25_°C_eV": {"CCSD(T)": 6.96, "ωB97M-V": 6.7, "ωB97M(2)": 7.12}}}, "doses": [{"dose": "TiCpCl3", "sum": "TiCpCl3(g) + 23/10 Si* → 1/5 Ti5Si4(s) + 3/2 SiCl2(g) + 5/2 C2H2(g)", "steps": [{"step": "TiCpCl3(g) → TiCpCl3*", "rev-vdW-DF2": [-2.08, 0.0, 3.7, 3.7, 3.7], "r²SCAN+rVV10": [-2.08, 0.0, 3.7, 3.7, 3.7], "optB88-vdW": [-2.16, 0.0, 3.7, 3.7, 3.7], "RPBE": [-0.28, 0.0, 0.7, 0.4, 0.2]}, {"step": "TiCpCl3* → TiCpCl2* + Cl*", "rev-vdW-DF2": [-0.51, 0.13, 11.4, 11.6, 11.8], "r²SCAN+rVV10": [-0.51, 0.12, 11.5, 11.7, 11.8], "optB88-vdW": [-0.45, 0.12, 11.5, 11.7, 11.9], "RPBE": [-0.53, 0.03, 12.5, 12.5, 12.5], "bonds_at_the_saddle": "Ti–Cl 3.17 Å", "log10_prefactor": 12.7}, {"step": "TiCpCl2* → TiCpCl* + Cl*", "rev-vdW-DF2": [0.29, 0.46, 8.0, 8.9, 9.5], "r²SCAN+rVV10": [0.32, 0.43, 8.4, 9.2, 9.8], "optB88-vdW": [0.28, 0.46, 8.1, 8.9, 9.5], "RPBE": [0.08, 0.37, 9.1, 9.7, 10.2], "bonds_at_the_saddle": "Ti–Cl 3.73 Å", "log10_prefactor": 13.0}, {"step": "TiCpCl* → Ti(Cp)* + Cl*", "rev-vdW-DF2": [0.98, 1.02, 3.0, 4.9, 6.2], "r²SCAN+rVV10": [0.9, 0.9, 4.2, 6.0, 7.1], "optB88-vdW": [0.95, 0.95, 3.8, 5.6, 6.8], "RPBE": [0.79, 0.79, 5.5, 7.0, 8.1], "bonds_at_the_saddle": "Ti–Cl 3.59 Å", "log10_prefactor": 13.8}, {"step": "Ti(Cp)* → Ti(cyclo[CCHCHCHCH])* + H*", "rev-vdW-DF2": [0.2, 1.0, 3.3, 4.9, 6.0], "r²SCAN+rVV10": [0.4, 1.09, 2.4, 4.1, 5.4], "optB88-vdW": [0.31, 1.05, 2.7, 4.4, 5.6], "RPBE": [0.62, 1.11, 2.1, 3.9, 5.2], "bonds_at_the_saddle": "C–H 1.68 Å", "log10_prefactor": 13.7}, {"step": "Ti(cyclo[CCHCHCHCH])* → Ti* + cyclo[CCHCHCHCH]*", "rev-vdW-DF2": [1.26, 1.66, -5.1, -2.0, 0.2], "r²SCAN+rVV10": [1.23, 1.6, -4.5, -1.5, 0.6], "optB88-vdW": [1.22, 1.61, -4.6, -1.6, 0.5], "RPBE": [1.35, 1.77, -6.2, -2.9, -0.6], "bonds_at_the_saddle": "Ti–C 2.85 Å", "log10_prefactor": 12.6}, {"step": "cyclo[CCHCHCHCH]* → CHCHCHCHC*", "rev-vdW-DF2": [0.34, 1.72, -4.0, -0.9, 1.2], "r²SCAN+rVV10": [0.31, 1.78, -4.6, -1.4, 0.8], "optB88-vdW": [0.35, 1.73, -4.1, -1.0, 1.2], "RPBE": [0.53, 1.82, -5.0, -1.8, 0.5], "bonds_at_the_saddle": "C–C 2.02 Å", "log10_prefactor": 14.2}, {"step": "CHCHCHCHC* → CHCHCHC* + CH*", "rev-vdW-DF2": [0.0, 1.21, 1.0, 3.2, 4.7], "r²SCAN+rVV10": [-0.05, 1.23, 0.8, 3.0, 4.5], "optB88-vdW": [0.01, 1.23, 0.8, 2.9, 4.5], "RPBE": [0.06, 1.28, 0.2, 2.5, 4.1], "bonds_at_the_saddle": "C–C 2.21 Å", "log10_prefactor": 13.8}, {"step": "CHCHCHC* → CHCHC* + CH*", "rev-vdW-DF2": [0.58, 1.67, -3.8, -0.8, 1.3], "r²SCAN+rVV10": [0.54, 1.78, -5.0, -1.8, 0.5], "optB88-vdW": [0.54, 1.62, -3.3, -0.4, 1.7], "RPBE": [0.61, 1.73, -4.4, -1.3, 0.9], "bonds_at_the_saddle": "C–C 2.14 Å", "log10_prefactor": 13.9}, {"step": "CHCHC* → CHC* + CH*", "rev-vdW-DF2": [0.64, 1.4, -0.9, 1.6, 3.3], "r²SCAN+rVV10": [0.58, 1.43, -1.3, 1.3, 3.1], "optB88-vdW": [0.61, 1.38, -0.8, 1.7, 3.4], "RPBE": [0.66, 1.38, -0.8, 1.7, 3.4], "bonds_at_the_saddle": "C–C 2.10 Å", "log10_prefactor": 13.9}, {"step": "Ti* → Ti(s)", "reaction_energy_eV": {"rev-vdW-DF2": -1.12, "r²SCAN+rVV10": -0.99, "optB88-vdW": -1.12, "RPBE": -1.08}}, {"step": "CHC* → C2* + H*", "times": "3/2", "rev-vdW-DF2": [0.46, 1.13, 2.4, 4.3, 5.6], "r²SCAN+rVV10": [0.48, 1.2, 1.7, 3.7, 5.1], "optB88-vdW": [0.48, 1.19, 1.8, 3.8, 5.2], "RPBE": [0.57, 1.21, 1.5, 3.5, 5.0], "bonds_at_the_saddle": "C–H 1.52 Å", "log10_prefactor": 14.2}, {"step": "C2* → 2 C*", "times": "3/2", "note": "Its top isn't a converged saddle, but is held where a learned potential's was.", "rev-vdW-DF2": [0.84, 1.54, -2.5, 0.3, 2.2], "r²SCAN+rVV10": [1.05, 1.76, -4.9, -1.7, 0.6], "optB88-vdW": [0.7, 1.42, -1.2, 1.3, 3.1], "RPBE": [1.04, 1.62, -3.4, -0.4, 1.6], "log10_prefactor": 13.8}, {"step": "CH* + C* → CHC*", "times": "3", "rev-vdW-DF2": [-0.58, 0.5, 8.0, 8.8, 9.5], "r²SCAN+rVV10": [-0.63, 0.67, 6.1, 7.3, 8.2], "optB88-vdW": [-0.47, 0.52, 7.8, 8.7, 9.3], "RPBE": [-0.68, 0.53, 7.6, 8.5, 9.2], "bonds_at_the_saddle": "C–C 2.27 Å", "log10_prefactor": 13.2}, {"step": "CHC* + H* → C2H2*", "times": "5/2", "rev-vdW-DF2": [-0.61, 0.74, 5.6, 7.0, 7.9], "r²SCAN+rVV10": [-0.65, 0.8, 5.0, 6.4, 7.5], "optB88-vdW": [-0.61, 0.77, 5.3, 6.7, 7.7], "RPBE": [-0.71, 0.69, 6.2, 7.4, 8.3], "bonds_at_the_saddle": "C–H 1.56 Å", "log10_prefactor": 13.5}, {"step": "C2H2* → C2H2(g)", "times": "5/2", "rev-vdW-DF2": [2.58, 2.58, -9.7, -5.0, -1.7], "r²SCAN+rVV10": [2.73, 2.73, -11.3, -6.3, -2.9], "optB88-vdW": [2.46, 2.46, -8.4, -4.0, -0.8], "RPBE": [1.79, 1.79, -1.3, 1.9, 4.2], "log10_prefactor": 17.7}, {"step": "1/2 Ti(s) + Si* → 1/2 TiSi2(s)", "times": "2", "reaction_energy_eV": {"rev-vdW-DF2": -1.04, "r²SCAN+rVV10": -1.15, "optB88-vdW": -0.98, "RPBE": -1.05}}, {"step": "5/6 TiSi2(s) → 1/6 Ti5Si4(s) + Si*", "times": "6/5", "reaction_energy_eV": {"rev-vdW-DF2": 0.4, "r²SCAN+rVV10": 0.43, "optB88-vdW": 0.32, "RPBE": 0.41}}, {"step": "Cl* + Si* → SiCl*", "times": "3/2", "rev-vdW-DF2": [0.25, 0.37, 8.4, 9.1, 9.6], "r²SCAN+rVV10": [0.33, 0.5, 7.1, 8.0, 8.7], "optB88-vdW": [0.25, 0.39, 8.2, 9.0, 9.5], "RPBE": [0.32, 0.49, 7.2, 8.1, 8.7], "bonds_at_the_saddle": "Si–Cl 2.63 Å", "log10_prefactor": 12.4}, {"step": "SiCl* + Cl* → SiCl2*", "times": "3/2", "rev-vdW-DF2": [0.0, 0.14, 11.1, 11.4, 11.6], "r²SCAN+rVV10": [-0.02, 0.21, 10.4, 10.8, 11.1], "optB88-vdW": [0.06, 0.17, 10.8, 11.2, 11.4], "RPBE": [0.08, 0.26, 9.9, 10.4, 10.7], "bonds_at_the_saddle": "Cl–Si 2.88 Å", "log10_prefactor": 12.7}, {"step": "SiCl2* → SiCl2(g)", "times": "3/2", "rev-vdW-DF2": [2.48, 2.48, -8.4, -4.0, -1.0], "r²SCAN+rVV10": [2.62, 2.62, -10.0, -5.3, -2.1], "optB88-vdW": [2.42, 2.42, -7.8, -3.5, -0.5], "RPBE": [1.47, 1.47, 2.3, 4.8, 6.5], "log10_prefactor": 17.7}]}, {"dose": "SiH2I2", "sum": "1/5 Ti5Si4(s) + 7 SiH2I2(g) → TiSi2(s) + 7/2 SiI4(g) + 7 H2(g) + 23/10 Si*", "steps": [{"step": "SiH2I2(g) → SiH2I2*", "times": "7", "rev-vdW-DF2": [-2.08, 0.0, 4.7, 4.6, 4.6], "r²SCAN+rVV10": [-2.03, 0.0, 4.7, 4.6, 4.6], "optB88-vdW": [-2.01, 0.0, 4.7, 4.6, 4.6], "RPBE": [-0.77, 0.0, 4.7, 4.6, 4.6]}, {"step": "SiH2I2* → SiH2I* + I*, with no saddle by assumption", "times": "7", "note": "Many starts of SiH2I2* fell apart as they relaxed on the learned potential PET-MAD, so the simulation lets it split and rejoin with no saddle, beside any path that has one. DFT didn't test that.", "reaction_energy_eV": {"rev-vdW-DF2": -0.34, "r²SCAN+rVV10": -0.32, "optB88-vdW": -0.36, "RPBE": -0.3}}, {"step": "SiH2I* → SiHI* + H*", "times": "7/2", "rev-vdW-DF2": [0.04, 0.41, 8.7, 9.4, 9.9], "r²SCAN+rVV10": [0.1, 0.39, 8.9, 9.5, 10.0], "optB88-vdW": [0.11, 0.45, 8.3, 9.1, 9.6], "RPBE": [0.17, 0.38, 8.9, 9.6, 10.1], "bonds_at_the_saddle": "Si–H 1.72 Å", "log10_prefactor": 13.0}, {"step": "SiH2I* → SiH2* + I*", "times": "7/2", "rev-vdW-DF2": [-0.07, 0.08, 11.4, 11.6, 11.7], "r²SCAN+rVV10": [-0.07, 0.09, 11.3, 11.4, 11.6], "optB88-vdW": [-0.05, 0.08, 11.4, 11.5, 11.6], "RPBE": [0.0, 0.16, 10.6, 10.8, 11.1], "bonds_at_the_saddle": "Si–I 3.67 Å", "log10_prefactor": 12.2}, {"step": "SiHI* → SiI* + H*", "times": "7/2", "rev-vdW-DF2": [0.26, 0.44, 9.4, 10.1, 10.7], "r²SCAN+rVV10": [0.3, 0.5, 8.7, 9.6, 10.2], "optB88-vdW": [0.28, 0.47, 9.1, 9.9, 10.4], "RPBE": [0.29, 0.44, 9.4, 10.1, 10.6], "bonds_at_the_saddle": "Si–H 2.07 Å", "log10_prefactor": 14.0}, {"step": "SiI* + I* → SiI2*", "times": "7/2", "rev-vdW-DF2": [-0.13, 0.01, 12.4, 12.4, 12.4], "r²SCAN+rVV10": [-0.14, 0.03, 12.2, 12.3, 12.3], "optB88-vdW": [-0.12, 0.0, 13.0, 13.0, 12.9], "RPBE": [-0.08, 0.0, 12.9, 12.8, 12.8], "bonds_at_the_saddle": "Si–I 3.41 Å", "log10_prefactor": 12.5}, {"step": "SiI2* + I* → SiI3*", "times": "7/2", "note": "In DFT further bonds parted beyond its top.", "rev-vdW-DF2": [0.44, 0.48, 7.2, 8.1, 8.7], "r²SCAN+rVV10": [0.47, 0.51, 6.9, 7.8, 8.5], "optB88-vdW": [0.26, 0.3, 9.1, 9.7, 10.1], "RPBE": [0.23, 0.28, 9.3, 9.8, 10.2], "bonds_at_the_saddle": "Si–I 3.28 Å", "log10_prefactor": 12.3}, {"step": "SiI3* + I* → SiI4*, with no saddle by assumption", "times": "7/2", "note": "Many starts of SiI4* fell apart as they relaxed on the learned potential PET-MAD, so the simulation lets it split and rejoin with no saddle, beside any path that has one. DFT didn't test that.", "reaction_energy_eV": {"rev-vdW-DF2": 0.25, "r²SCAN+rVV10": 0.29, "optB88-vdW": 0.31, "RPBE": 0.51}}, {"step": "SiI4* → SiI4(g)", "times": "7/2", "rev-vdW-DF2": [2.93, 2.93, -14.2, -9.0, -5.3], "r²SCAN+rVV10": [2.64, 2.64, -11.1, -6.4, -3.1], "optB88-vdW": [2.97, 2.97, -14.7, -9.3, -5.6], "RPBE": [0.8, 0.8, 8.4, 9.7, 10.6], "log10_prefactor": 16.8}, {"step": "SiH2* → SiH* + H*", "times": "7/2", "rev-vdW-DF2": [0.24, 0.61, 7.6, 8.7, 9.4], "r²SCAN+rVV10": [0.31, 0.66, 7.2, 8.3, 9.1], "optB88-vdW": [0.26, 0.64, 7.3, 8.4, 9.2], "RPBE": [0.34, 0.63, 7.5, 8.6, 9.3], "bonds_at_the_saddle": "Si–H 2.12 Å", "log10_prefactor": 14.1}, {"step": "SiH* → Si* + H*", "times": "7/2", "rev-vdW-DF2": [-0.08, 0.28, 10.8, 11.2, 11.5], "r²SCAN+rVV10": [-0.12, 0.32, 10.4, 10.9, 11.3], "optB88-vdW": [-0.01, 0.36, 9.9, 10.5, 10.9], "RPBE": [-0.06, 0.32, 10.3, 10.8, 11.2], "bonds_at_the_saddle": "Si–H 2.03 Å", "log10_prefactor": 13.7}, {"step": "1/6 Ti5Si4(s) + Si* → 5/6 TiSi2(s)", "times": "6/5", "reaction_energy_eV": {"rev-vdW-DF2": -0.4, "r²SCAN+rVV10": -0.43, "optB88-vdW": -0.32, "RPBE": -0.41}}, {"step": "2 H* → H2*", "times": "7", "rev-vdW-DF2": [0.11, 0.74, 6.3, 7.6, 8.5], "r²SCAN+rVV10": [0.14, 0.79, 5.8, 7.2, 8.2], "optB88-vdW": [0.07, 0.74, 6.3, 7.6, 8.6], "RPBE": [-0.01, 0.69, 6.8, 8.0, 8.9], "bonds_at_the_saddle": "H–H 1.36 Å", "log10_prefactor": 14.1}, {"step": "H2* → H2(g)", "times": "7", "rev-vdW-DF2": [0.38, 0.38, 11.3, 11.9, 12.2], "r²SCAN+rVV10": [0.42, 0.42, 10.9, 11.5, 12.0], "optB88-vdW": [0.36, 0.36, 11.6, 12.1, 12.4], "RPBE": [0.17, 0.17, 13.0, 13.1, 13.1], "log10_prefactor": 15.2}]}]}, "competing_reactions": {"fastest_steps_of_each_reactant_and_ligand": {"TiCpCl3*": [{"step": "TiCpCl3* → TiCpCl2* + Cl*", "values": "as above"}, {"step": "TiCpCl3* + Si* → TiCpCl2* + SiCl*", "note": "Its top is the highest of several saddles.", "rev-vdW-DF2": [-0.27, 0.59, 6.0, 7.1, 7.9], "r²SCAN+rVV10": [-0.18, 0.65, 5.4, 6.6, 7.5], "optB88-vdW": [-0.21, 0.63, 5.6, 6.8, 7.6], "RPBE": [-0.2, 0.55, 6.5, 7.5, 8.2], "bonds_at_the_saddle": "Ti–Cl 2.98 Å, Cl–Si 2.25 Å", "log10_prefactor": 12.3}, {"step": "TiCpCl3* → TiCl3* + (Cp)*", "note": "Its top is the highest of several saddles.", "rev-vdW-DF2": [-0.35, 0.77, 5.2, 6.6, 7.6], "r²SCAN+rVV10": [-0.28, 0.85, 4.4, 6.0, 7.0], "optB88-vdW": [-0.29, 0.79, 5.1, 6.5, 7.5], "RPBE": [-0.33, 0.88, 4.1, 5.7, 6.8], "bonds_at_the_saddle": "Ti–C 2.28 Å", "log10_prefactor": 13.4}, {"step": "TiCpCl3* → TiCpCl3(g)", "rev-vdW-DF2": [2.08, 2.08, -3.1, 0.6, 3.1], "r²SCAN+rVV10": [2.08, 2.08, -3.1, 0.5, 3.1], "optB88-vdW": [2.16, 2.16, -4.0, -0.1, 2.5], "RPBE": [0.28, 0.28, 13.0, 13.1, 13.1], "log10_prefactor": 18.9}], "SiH2I2*": [{"step": "SiH2I2* → SiH2I* + I*", "note": "Its lowest proposed path had no saddle. Any further barrier is the height of a pose on that path over the lowest one.", "rev-vdW-DF2": [-0.34, 0.08, 11.9, 12.1, 12.2], "r²SCAN+rVV10": [-0.32, 0.13, 11.3, 11.6, 11.8], "optB88-vdW": [-0.36, 0.0, 13.0, 12.9, 12.9], "RPBE": [-0.3, 0.04, 12.3, 12.4, 12.5], "log10_prefactor": 12.8}, {"step": "SiH2I2* → SiHI2* + H*", "rev-vdW-DF2": [-0.22, 0.27, 10.7, 11.1, 11.4], "r²SCAN+rVV10": [-0.12, 0.25, 11.0, 11.3, 11.6], "optB88-vdW": [-0.25, 0.31, 10.3, 10.8, 11.1], "RPBE": [-0.13, 0.17, 11.8, 12.1, 12.2], "bonds_at_the_saddle": "Si–H 1.98 Å", "log10_prefactor": 13.5}, {"step": "SiH2I2* → SiH2I2(g)", "rev-vdW-DF2": [2.08, 2.08, -4.6, -0.9, 1.7], "r²SCAN+rVV10": [2.03, 2.03, -4.1, -0.4, 2.1], "optB88-vdW": [2.01, 2.01, -3.9, -0.3, 2.2], "RPBE": [0.77, 0.77, 9.4, 10.7, 11.6], "log10_prefactor": 17.4}], "(Cp)*": [{"step": "(Cp)* → cyclo[CCHCHCHCH]* + H*", "rev-vdW-DF2": [-0.05, 1.41, -0.4, 1.9, 3.5], "r²SCAN+rVV10": [-0.07, 1.51, -1.5, 1.0, 2.7], "optB88-vdW": [0.05, 1.56, -2.0, 0.5, 2.4], "RPBE": [0.29, 1.73, -3.8, -0.9, 1.1], "bonds_at_the_saddle": "C–H 1.61 Å", "log10_prefactor": 14.3}]}, "the_precursor_alone": {"about": "One dose and purge of the precursor on the clean face at 400 °C, in rev-vdW-DF2's simulation.", "gases_given_off_less_taken_up_per_nm2": {"TiCpCl3(g)": -3.3, "TiCl4(g)": 2.5, "H2(g)": 2.3, "C2H2(g)": 0.13, "HCl(g)": 0.028}, "left_on_each_nm2": {"CHCHCHC*": 3.2, "CHCHC*": 0.77, "C2*": 0.32, "Si*": 0.13, "Ti(cyclo[CCHCHCHCH])*": 0.11}, "one_of_its_routes": "TiSi(s) + TiCpCl3(g) → 1/4 Ti5Si4(s) + 3/4 TiCl4(g) + CHCHCHC* + 1/3 CHCHC* + 2/3 H2(g)", "steps": [{"step": "TiCpCl3(g) → TiCpCl3*", "values": "as above"}, {"step": "TiCpCl3* → TiCpCl2* + Cl*", "times": "1/4", "values": "as above"}, {"step": "TiCpCl3* → Ti(cyclo[CCHCHCHCH])Cl3* + H*", "times": "3/4", "rev-vdW-DF2": [-0.32, 1.13, 2.3, 4.2, 5.5], "r²SCAN+rVV10": [-0.22, 1.12, 2.5, 4.3, 5.6], "optB88-vdW": [-0.17, 1.18, 1.8, 3.7, 5.1], "RPBE": [0.26, 1.19, 1.7, 3.6, 5.0], "bonds_at_the_saddle": "C–H 1.63 Å", "log10_prefactor": 14.1}, {"step": "Ti(cyclo[CCHCHCHCH])Cl3* → TiCl3* + cyclo[CCHCHCHCH]*", "times": "3/4", "rev-vdW-DF2": [-0.08, 0.18, 10.9, 11.3, 11.5], "r²SCAN+rVV10": [-0.13, 0.18, 11.0, 11.4, 11.6], "optB88-vdW": [-0.07, 0.15, 11.3, 11.6, 11.8], "RPBE": [-0.3, 0.02, 12.7, 12.7, 12.8], "bonds_at_the_saddle": "Ti–C 3.80 Å", "log10_prefactor": 12.9}, {"step": "TiCpCl2* → TiCpCl* + Cl*", "times": "1/4", "values": "as above"}, {"step": "TiCpCl* → Ti(Cp)* + Cl*", "times": "1/4", "values": "as above"}, {"step": "Ti(Cp)* → Ti(cyclo[CCHCHCHCH])* + H*", "times": "1/4", "values": "as above"}, {"step": "Ti(cyclo[CCHCHCHCH])* → Ti* + cyclo[CCHCHCHCH]*", "times": "1/4", "values": "as above"}, {"step": "cyclo[CCHCHCHCH]* → CHCHCHCHC*", "values": "as above"}, {"step": "CHCHCHCHC* → CHCHCHC* + CH*", "values": "as above"}, {"step": "TiCl3* + Cl* → TiCl4*", "times": "3/4", "rev-vdW-DF2": [0.14, 0.43, 7.5, 8.3, 8.9], "r²SCAN+rVV10": [0.16, 0.44, 7.4, 8.2, 8.8], "optB88-vdW": [0.16, 0.42, 7.6, 8.4, 8.9], "RPBE": [0.27, 0.58, 5.9, 7.0, 7.7], "bonds_at_the_saddle": "Ti–Cl 2.88 Å", "log10_prefactor": 12.1}, {"step": "TiCl4* → TiCl4(g)", "times": "3/4", "rev-vdW-DF2": [2.41, 2.41, -7.5, -3.2, -0.2], "r²SCAN+rVV10": [2.46, 2.46, -8.0, -3.6, -0.6], "optB88-vdW": [2.43, 2.43, -7.7, -3.4, -0.4], "RPBE": [0.79, 0.79, 9.8, 11.0, 11.9], "log10_prefactor": 18.0}, {"step": "CH* → C* + H*", "times": "1/3", "rev-vdW-DF2": [0.73, 1.45, -1.3, 1.2, 3.0], "r²SCAN+rVV10": [0.9, 1.58, -2.7, 0.0, 2.0], "optB88-vdW": [0.7, 1.51, -1.9, 0.7, 2.6], "RPBE": [0.94, 1.52, -2.1, 0.6, 2.4], "bonds_at_the_saddle": "C–H 1.68 Å", "log10_prefactor": 14.0}, {"step": "CH* + C* → CHC*", "times": "1/3", "values": "as above"}, {"step": "CHC* + CH* → CHCHC*", "times": "1/3", "rev-vdW-DF2": [-0.64, 0.76, 4.7, 6.1, 7.1], "r²SCAN+rVV10": [-0.58, 0.85, 3.7, 5.3, 6.4], "optB88-vdW": [-0.61, 0.78, 4.5, 6.0, 7.0], "RPBE": [-0.66, 0.73, 5.1, 6.4, 7.4], "bonds_at_the_saddle": "C–C 2.10 Å", "log10_prefactor": 12.8}, {"step": "2 H* → H2*", "times": "2/3", "values": "as above"}, {"step": "H2* → H2(g)", "times": "2/3", "values": "as above"}, {"step": "Ti* → Ti(s)", "times": "1/4", "values": "as above"}, {"step": "5 TiSi(s) → Ti5Si4(s) + Si*", "times": "1/5", "reaction_energy_eV": {"rev-vdW-DF2": 0.77, "r²SCAN+rVV10": 0.93, "optB88-vdW": 0.72, "RPBE": 0.78}}, {"step": "1/2 Ti(s) + Si* → 1/2 TiSi2(s)", "times": "1/2", "values": "as above"}, {"step": "5/6 TiSi2(s) → 1/6 Ti5Si4(s) + Si*", "times": "3/10", "values": "as above"}]}, "by_thermodynamics": {"about": "Each reactant's most favourable overall reaction by itself or with the film, whatever its rate, among the calculated solids and this network's gases, by rev-vdW-DF2's free energy at 300 °C.", "TiCpCl3": {"reaction": "19/2 TiSi(s) + TiCpCl3(g) → 19/4 TiSi2(s) + 5 TiC(s) + 3/4 TiCl4(g) + 5/2 H2(g)", "electronic energy, and free energy at 200, 300 and 400 °C with each gas at 1 bar, in eV": {"rev-vdW-DF2": [-2.34, -4.24, -4.49, -4.74], "r²SCAN+rVV10": [-2.04, -3.94, -4.19, -4.45], "optB88-vdW": [-2.19, -4.09, -4.34, -4.6], "RPBE": [-0.49, -2.38, -2.64, -2.89]}, "agreement": "The functionals agree on the sign at 300 °C, where they differ by up to 1.85 eV, or 47% of its mean size."}, "SiH2I2": {"reaction": "2 TiSi(s) + SiH2I2(g) → 3/2 TiSi2(s) + 1/2 TiI4(g) + H2(g)", "electronic energy, and free energy at 200, 300 and 400 °C with each gas at 1 bar, in eV": {"rev-vdW-DF2": [-0.52, -0.76, -0.81, -0.85], "r²SCAN+rVV10": [-0.37, -0.62, -0.66, -0.71], "optB88-vdW": [-0.37, -0.61, -0.66, -0.7], "RPBE": [-0.33, -0.58, -0.62, -0.67]}, "agreement": "The functionals agree on the sign at 300 °C, where they differ by up to 0.19 eV, or 28% of its mean size."}}, "decomposition_in_the_gas": {"method": "Single points in Gaussian bases in our DFT code, on PBE0-D3(BJ) structures, for the single steps that a search with the learned potential OrbMol-v2 found likeliest. Saddles have transition-state theory's rates, and bonds that break without one a ceiling, from rejoining at every collision. The rates are for 10 Pa of the vapour in 100 Pa of N2, and are forward ones alone, so less is lost where the products rejoin. Surfaces, chains and routes of several steps aren't counted, and can be far faster. Against 5 measured rates of silanes' and aluminium alkyls' eliminations at high pressure, the rates were off by a mean factor of 18.1 in ωB97M-V, 19.8 in PBE0-D3(BJ) and 86.0 in r²SCAN-D4. As free-energy barriers, in ωB97M-V, 8 differences between them of over 0.2 eV (0.68 on average) were 29% off, and 100% had the right sign. So ωB97M-V missed our pass mark (tenfold, with differences under 50% off and 85% right in sign). No transition metal's rate was checked, nor the slowing at low pressure. These rates aren't in the simulation.", "TiCpCl3": {"fastest_at_400_°C": "TiCpCl3 → TiCl3 + Cp", "doubts": ["Some of these results are doubtful; see the notes after them."], "log10 of a ceiling on the calculated channels' forward rate per second at 200, 300 and 400 °C": {"ωB97M-V": [-12.3, -6.8, -3.0], "PBE0-D3(BJ)": [-13.6, -7.9, -3.9], "r²SCAN-D4": [-15.0, -9.1, -4.9], "ωB97M(2)": [-17.0, -10.7, -6.3], "CCSD(T)": [-16.8, -10.5, -6.1]}, "notes_on_the_results": {"doubts": ["ωB97M-V's energy of TiCpCl3 → TiCl3 + Cp is 40 kJ/mol below CCSD(T)'s 346 (both electronic), so the main value is unsure."]}}, "SiH2I2": {"fastest_at_400_°C": "SiH2I2 → SiHI + HI", "log10 of the calculated channels' forward rate per second at 200, 300 and 400 °C": {"ωB97M-V": [-13.2, -8.7, -5.7], "PBE0-D3(BJ)": [-14.2, -9.5, -6.2], "r²SCAN-D4": [-14.1, -9.3, -6.1], "ωB97M(2)": [-13.8, -9.3, -6.1], "CCSD(T)": [-13.5, -9.0, -5.8]}}}}, "simulated_growth": {"about": "Simulated every 25 °C. Growth is the metal's atoms a nm² in the last cycle, and counts from 0.15. It's unlimited, as in chemical vapour deposition, if it's over 30 or if a dose of the precursor by itself still deposits over a quarter as much after 200 to 1,900 s of it, on the shared steps, which lack any traps or routes that this cycle's add. That deposit may then still be changing, by tenfold or more. What one reactant deposits otherwise is named at about that share, and etching is a net loss of the metal. Such rates assume an endless supply of gas. Self-limited growth needn't be saturated, since the cycle may clear the residues that stop a reactant by itself. A window is where growth is self-limited, the metal's share of the deposit is within 9 at.% of the film's, the precursor doesn't go on depositing with its residues, and no foreign solid is named. One is named only if it's favoured at the end of every dose (in unlimited growth, of the precursor's), among the elements and the incomplete set of compounds, nearly all binary, that were calculated. The face also has to hold over one atom a nm² of each of its foreign elements, even if only in whole ligands, so a solid may be favoured within a window too. Of several, the one that gains most for each of its atoms is named, though another may be more stable. All four functionals put every checked deposition from a halide, a carbonyl or RuO4 too far uphill, by about half of its enthalpy's mean size, so a lack of growth, or etching, may be false even where they agree.", "doubt": "The precursor's carbon has no sink in the model's main runs, so any that stays shuts the face, and limits the growth by assumption. A lack of deposition by the precursor alone, or a window's upper end, is therefore no sign that it's stable. In the other limit, if its carbon can also become graphite with no barrier, which may be too easy, the precursor alone first goes on depositing at 350 °C in rev-vdW-DF2. Only bare C atoms and chains become graphite, so any other fragments can jam the face, and delay that by over 100 K. At 400 °C in optB88-vdW the cycles don't settle, but swing, and their mean is given. Such swings need the model's uniform layer, and may not be real.", "rev-vdW-DF2": {"°C": [100, 150, 200, 250, 300, 350, 400], "Ti in a cycle": [0, 0, 0, 0, 0, 0, 0.0068], "Si in a cycle": [0, 0, 0, 0.0054, 0, 0, 0.014], "Ti from the precursor alone, with no sink for its carbon": [0, 0, 0, 0, 0, 0, 0], "Ti from the precursor alone, if its residues can form solids, and its carbon graphite, with no barrier": [0, 0, 0, 0, 0.037, 0.47, 1.5], "still_changing_in_the_last_cycle": "275 °C", "where_the_layer_swings_from_cycle_to_cycle_so_that_the_last_ones'_mean_is_given": "425 °C", "C left in broken ligands by its first dose": [0, 0.08, 1.9, 6.8, 8.7, 14, 16], "at_400_°C_where_the_cycles_give_no_growth": {"left_on_each_nm2": {"Si*": 14, "C2*": 4.0, "CHCHC*": 0.051}, "most_limiting_step": "CH3* + H* → CH4*, in the dose and purge of SiH2I2. Its barrier on the bare face is 0.74 eV. Made ten times faster both ways, it raises the growth a few cycles later from 0.0068 to 0.018, the most of 35 tried that pile up no residue. Over the last 20 of 200 more cycles the mean growth is 0.022 with that haste, and 0.0068 without."}}, "r²SCAN+rVV10": {"outcomes": {"50 °C": "no growth of TiSi", "75 to 625 °C": "no growth of TiSi, with solid SiC favoured", "650 °C": "self-limited growth, off the film's composition, with solid SiC favoured"}, "°C": [100, 150, 200, 250, 300, 350, 400], "Ti in a cycle": [0, 0, 0, 0, 0, 0, 0], "Si in a cycle": [0, 0, 0, 0, 0, 0, 0], "Ti from the precursor alone, with no sink for its carbon": [0, 0, 0, 0, 0.0075, 0, 0], "Ti from the precursor alone, if its residues can form solids, and its carbon graphite, with no barrier": [0, 0, 0, 0, 0, 0.081, 0.84], "still_changing_in_the_last_cycle": "300 °C", "C left in broken ligands by its first dose": [0.054, 0.37, 3.9, 6.7, 7.2, 9.2, 14], "at_400_°C_where_the_cycles_give_no_growth": {"left_on_each_nm2": {"Si*": 14, "C2*": 2.7, "CHCHCHC*": 1.1, "CHCHC*": 0.39}, "most_limiting_step": "C2H2* → C2H2(g), in the dose and purge of SiH2I2. Its barrier on the bare face is 2.73 eV. Made ten times faster both ways, it raises the growth a few cycles later from 0.0024 to 0.0044, the most of 29 tried that pile up no residue. Over the last 20 of 200 more cycles the mean growth is 0.005 with that haste, and 0.0024 without."}}, "optB88-vdW": {"outcomes": {"50 °C": "no growth of TiSi", "75 to 425 °C": "no growth of TiSi, with solid SiC favoured", "450 to 475 °C": "self-limited growth, off the film's composition, with solid SiC favoured", "500 to 550 °C": "self-limited growth, off the film's composition", "575 to 650 °C": "self-limited growth, off the film's composition, with solid SiC favoured"}, "°C": [100, 150, 200, 250, 300, 350, 400], "Ti in a cycle": [0, 0, 0, 0, 0, 0.01, 0.046], "Si in a cycle": [0, 0, 0, 0, 0, 0.021, 0.092], "Ti from the precursor alone, with no sink for its carbon": [0, 0, 0, 0, 0.023, 0, 0.0075], "Ti from the precursor alone, if its residues can form solids, and its carbon graphite, with no barrier": [0, 0, 0, 0, 0.023, 0.29, 1.5], "where_the_layer_swings_from_cycle_to_cycle_so_that_the_last_ones'_mean_is_given": "400 to 425 °C", "C left in broken ligands by its first dose": [0, 0.12, 2.3, 6.8, 7.7, 11, 15], "at_400_°C_where_the_cycles_give_no_growth": {"left_on_each_nm2": {"Si*": 14, "C2*": 3.9}}}, "RPBE": {"outcomes": {"50 to 125 °C": "no growth of TiSi", "150 to 300 °C": "no growth of TiSi, with solid SiC favoured", "325 to 500 °C": "no growth of TiSi", "525 to 650 °C": "self-limited growth, off the film's composition"}, "°C": [100, 150, 200, 250, 300, 350, 400], "Ti in a cycle": [0, 0, 0, 0, 0.0066, 0.016, 0.024], "Si in a cycle": [0, 0, 0, 0, 0.013, 0.031, 0.048], "Ti from the precursor alone, with no sink for its carbon": [0, 0, 0, 0, 0, 0.014, 0.0083], "Ti from the precursor alone, if its residues can form solids, and its carbon graphite, with no barrier": [0, 0, 0, 0, 0, 0.018, 0.024], "C left in broken ligands by its first dose": [0, 0, 0, 0.02, 0.17, 0.34, 0.42], "at_400_°C_where_the_cycles_give_no_growth": {"left_on_each_nm2": {"Si*": 14}, "most_limiting_step": "TiCl3* + Cl* → TiCl4*, in the dose and purge of TiCpCl3. Its barrier on the bare face is 0.58 eV. Made ten times faster both ways, it raises the growth a few cycles later from 0.024 to 0.078, the most of 55 tried that pile up no residue. Over the last 20 of 200 more cycles the mean growth is 0.078 with that haste, and 0.024 without."}}, "rev-vdW-DF2, if every adsorbate crowds every other": {"50 to 75 °C": "no growth of TiSi", "100 to 350 °C": "no growth of TiSi, with solid SiC favoured", "375 °C": "no growth of TiSi", "400 °C": "no growth of TiSi, with solid C favoured", "425 to 550 °C": "no growth of TiSi", "575 to 650 °C": "no growth of TiSi; the precursor by itself deposits more if its residues can form TiC"}}, "one_simulated_cycle": {"about": "Cycle 4 of rev-vdW-DF2's simulation at 575 °C, on each nm². Only the largest amounts are given.", "doses": [{"dose": "TiCpCl3", "gases_given_off_less_taken_up": {"C2H2(g)": 0.48, "SiCl2(g)": 0.27, "TiCpCl3(g)": -0.21, "H2(g)": 0.04, "TiCl4(g)": 0.02}, "left_after_its_purge": {"Si*": 14, "C2*": 4.2}, "change_in_solids": {"TiSi2(s)": -0.32, "TiSi(s)": 0.31, "Ti5Si4(s)": 0.039}}, {"dose": "SiH2I2", "gases_given_off_less_taken_up": {"SiH2I2(g)": -28, "H2(g)": 27, "SiI2(g)": 26, "SiI4(g)": 0.44, "SiH3I(g)": 0.23, "SiHI3(g)": 0.17, "HI(g)": 0.14}, "left_after_its_purge": {"Si*": 14, "C2*": 4.1}, "change_in_solids": {"TiSi2(s)": 0.51, "TiSi(s)": -0.31, "Ti5Si4(s)": -0.039}}]}, "simulated_window_up_to_400_°C": {"rev-vdW-DF2": "none", "r²SCAN+rVV10": "none", "optB88-vdW": "none", "RPBE": "none", "agreement": "No functional has one.", "rev-vdW-DF2, if every adsorbate crowds every other": "none", "rev-vdW-DF2, if a metal atom can join or leave the film with one halogen, as at a kink": "none"}}